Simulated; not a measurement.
{"formula": "Ca6Cu2N", "space_group": "P2_1/c", "property": "orbital make-up of the electronic states", "method": {"name": "r²SCAN, with Löwdin's projections of the states", "program": "our DFT code", "known_error": "In our tests on 61 crystals, our DFT code and VASP agreed within 0.05 eV on a centre and 1 point on a share nine times in ten, but another choice of orbitals often changes a share by 10 to 60% of itself, and typically moves a centre by 0.1 eV, or by 0.3 for an early metal's d and 0.7 for a metal's p."}, "notes": ["Our DFT code projects the states on free atoms' orbitals, made orthogonal by Löwdin's method, and our own script averages over energy, so counts and shares are approximate.", "A shell's centre is the mean energy of the middle 80% of its filled states, over all its element's atoms, and its marks are the means around their 10% and 90% points. Its count includes its share of the bonds, so a formally empty shell has one too.", "What a shell has below the lowest energy that is counted, as in the 2s bands of N, O and F, is left out, so its count can be short.", "Energies are from the Fermi level, and states are counted down to −12 eV. A shell may have gaps between its marks, so its centre is a mean and needn't be a level. Weight in a distant band can pull a mark far out, and the centre too.", "Densities of states are of both spins, and are converged to about 5%, except beside narrow peaks and in dips. Those at the Fermi level are averaged over about 0.1 eV, so beside a steep edge they take in its tail.", "The empty d shell of Ca is projected on for the shares, and not for the counts.", "The d shell of Ca is wide enough to take in part of the neighbours' states, so its weight at the Fermi level can be too high."], "caution": "Some of these results are doubtful; see the notes after them.", "values": {"filled_shells": {"Cu 3d": {"electrons_per_atom": 9.9, "centre_eV": -2.88, "lower_mark_eV": -3.0, "upper_mark_eV": -2.7}, "N 2p": {"electrons_per_atom": 4.9, "centre_eV": -2.64, "lower_mark_eV": -3.2, "upper_mark_eV": -1.6}}, "states_at_the_fermi_level_per_eV_per_atom": 0.47, "mean_states_per_eV_per_atom_in_ranges_from_the_fermi_level": {"−1.5 to 0 eV": 0.45, "−0.3 to 0 eV": 0.41, "0 to 0.3 eV": 0.64, "0 to 1.5 eV": 0.73}, "shares_at_the_fermi_level_percent": {"Ca 3d": 54, "N 2p": 2, "Cu 3d": 1, "the rest": 42}, "states_at_the_fermi_level_per_eV_per_atom_of_its_element": {"Ca 3d": 0.38, "Cu 3d": 0.03, "N 2p": 0.095}}, "structure": {"cell": {"a": 6.791, "b": 7.386, "c": 11.721, "beta": 124.2}, "sites": [["Ca", "4e", 0.1214, 0.0312, 0.2349], ["Ca", "4e", 0.2142, 0.7118, 0.0561], ["Ca", "4e", 0.3502, 0.1663, 0.0542], ["Cu", "4e", 0.2849, 0.0933, 0.7514], ["N", "2a", 0, 0, 0]], "relaxed_in": "r²SCAN", "starting_structure": "a calculated one from the Alexandria database"}, "ground_state": {"method": "r²SCAN", "program": "our DFT code", "energy_above_hull_meV_per_atom": 40, "magnetic_order": "none"}, "notes_on_the_results": {"notes": ["Within 1.5 eV of the Fermi level the density of states, per eV and atom and averaged over about 0.1 eV, is highest (1.03) at +1.40 eV. Within 1.5 eV of the Fermi level it is lowest (0.25) at +1.10 eV.", "The rest of the states lies in shells that aren't named, such as most elements' outer s, or in no orbital, as between the atoms. At the Fermi level it is so large that the named shells are a poor description. Most metals' empty p shells aren't projected on, so their neighbours' counts and shares take in part of that weight."]}, "run_times": {"this_property": ["Our DFT code, r²SCAN single point with density of states, 2 runs (18 atoms, 120 k-points, 630-point k-mesh for the density of states): 67 to 70 s each on 16 vCPUs (AMD EPYC).", "Of these, the runs added for the analysis of the shells (methods run: r²SCAN) used 19 vCPU-minutes.", "Of these, the runs added for the analysis of the Fermi level (methods run: r²SCAN) used 18 vCPU-minutes.", "A calculation may also rest on runs that weren't added for it."]}}